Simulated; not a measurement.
{"formula": "BaCu2SnS4", "space_group": "P3_121", "property": "point defect", "of": {"defect": "Al on Sn's site"}, "method": {"name": "r²SCAN supercell at one k-point, searched from several starting structures in PBEsol, corrected for its size, and set against HSE06's band edges", "program": "VASP 6.6.1, with our DFT code for the band edges and the permittivity, and pydefect 0.10.1 for the correction", "known_error": "Twenty-four acceptors' levels were 0.26 eV from measured ones on average, and mostly too deep; formation energies were 0.5 eV off for Schottky and Frenkel pairs, nearly all in halides, and a like calculation of neutral oxygen vacancies was 0.8 eV off."}, "notes": ["Charges from +1 to −1 were calculated, in a supercell of 72 atoms whose images lie 11.1 Å apart. There, at one mean-value k-point, away from Γ, VASP relaxed nine defect structures with PBEsol, and then, with r²SCAN, the best at each charge that the defect held. A relaxation stops, often at its first step in the second functional, once it is predicted to gain under 4 meV more in the first or 8 meV in the second, and that gain is counted. One that runs out of steps may have up to 50 meV left. The size correction (after Kumagai and Oba) uses a static permittivity of 11.2 to 11.8 by axis.", "Only the nearest neighbours are listed, so longer bonds may be left out.", "The remaining notes are on the crystal's structure and ground state.", "r²SCAN puts Cu's and Ag's filled d levels too high, so such a compound's gap is typically 0.6 to 1.1 eV too narrow, and can close."], "structure": {"cell": {"a": 6.389, "c": 15.718}, "sites": [["Ba", "3a", 0.4261, 0, "1/3"], ["Cu", "6c", 0.0635, 0.4321, 0.4214], ["Sn", "3b", 0.2945, 0, "5/6"], ["S", "6c", 0.0601, 0.5582, 0.0469], ["S", "6c", 0.1124, 0.7653, 0.502]], "relaxed_in": "r²SCAN", "starting_structure": "a calculated one from the Materials Project"}, "values": {"host_band_gap_eV": 1.6, "stable_charges": [0, -1], "transition_levels": [{"charges": "0/-1", "above_valence_band_eV": 0.07, "below_conduction_band_eV": 1.53, "kind": "shallow acceptor"}], "formation_energy_with_fermi_level_at_valence_band_top_eV": {"+1": 1.09, "0": 0.85, "-1": 0.92}, "formation_energy_with_fermi_level_in_mid_gap_eV": 0.12, "growth_for_these_energies": {"favours_the_defect": "most", "chemical_potentials_from_elements_at_0_K_eV": {"Al": -2.77, "Sn": -0.87}, "in_equilibrium_with": ["solid Cu₃SnS₄ from Alexandria", "solid Ba₂Al₂S₅ (structure by analogy)", "solid BaCu₃S₃ from Alexandria"]}}, "ground_state": {"method": "r²SCAN", "program": "our DFT code", "energy_above_hull_meV_per_atom": 0, "magnetic_order": "none"}, "notes_on_the_results": {"notes": ["Aligned by the mean electrostatic potential, HSE06's valence-band top lies 0.64 eV below r²SCAN's, and its conduction-band bottom 0.19 eV above r²SCAN's, whose gap is 0.77 eV with the supercell's settings. These values leave out spin–orbit coupling, which narrows the ground state's gap by 0.02 eV. Unless it is said below, a deep level stays put while those edges move, so its depth changes by that edge's shift.", "The level (0/−1) is shallow: no deeper state of its hole was found by a search that began in PBEsol, and a hydrogen-like model with a calculated band mass of 0.7 free-electron masses binds it by roughly 0.07 eV. No positive state was found to be stable in the gap (though the crossing (+1/−1) lies only 0.09 eV inside the valence band).", "At a charge of −1, it has 4 S at 2.27 Å, where Sn had 4 S at 2.43 Å.", "At a charge of +1 it or the atoms near it can rearrange, but the best such structure that was found misses being stable by 0.25 eV where it comes nearest: it has 4 S at 2.18 to 2.31 Å, where Sn had 4 S at 2.43 Å, and lies 0.3 Å off the site, and 2 S atoms have moved 0.9 Å off their sites, and two S have formed a bond of 2.17 Å.", "With the Fermi level less than 0.68 eV below the conduction-band bottom its energy is below zero, so it would form until it had pushed the Fermi level back."]}, "run_times": {"this_property": ["Our DFT code, HSE06 single point with band energies (24 atoms, 36 k-points, bands at 1 k-point): 5.0 min on 16 vCPUs (AMD EPYC).", "Our DFT code, r²SCAN single point with band energies (24 atoms, 50 k-points, bands at 4 k-points): 34 s on 4 vCPUs (AMD EPYC).", "Our DFT code, r²SCAN DFPT Γ-point phonons, permittivity and Born charges with their ground state (24 atoms, 72 k-points, further k-points of its own for the field's response): 6.9 min on 16 vCPUs (Intel Xeon 6975P-C).", "pydefect, finite-size charge corrections, 8 runs: 2 to 3 s each on 4 vCPUs (AMD EPYC), summing to 23 s.", "Its runs, timed or not, include those on the perfect crystal, and any on an element, but not those behind its hull of competing phases."]}}